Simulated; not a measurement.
{"formula": "AgGeS2", "space_group": "Pmn2_1", "property": "optical response and colour of a metal", "method": {"name": "r²SCAN", "program": "dft", "known_error": "In our tests on 21 metals, its reflectance near 633 nm missed the measured one by 4 percentage points in the median, but by 19 to 28 in copper, TiN and AuAl₂, and in an earlier test by 38 in VN."}, "notes": ["The spectrum is that of independent particles, without local fields or spin–orbit coupling. The free electrons' damping isn't calculated, but taken as 0.1 eV. The transitions between bands are smeared by 0.1 eV, and their lifetimes, which would smooth peaks and dips, are left out.", "A reflectance is a flat surface's at normal incidence, and the colour is that of its mirror reflection in daylight. They and ε are means over polarisations. The film is free-standing and has that mean ε, and the sunlight is AM1.5G. The sphere is far smaller than the wavelength, and a value for a range is a mean over photon energy. The dip is the lowest clear local minimum from 390 to 750 nm, and its place is only rough.", "The lowest plasmon is taken as the first energy at which ε₁ rises through zero with an ε₂ under 2, or under 5 if that zero is sharp. The strongest peak of energy loss can lie far higher. Over 8 eV ε₁ often grazes zero, so the plasmon can be many eV wide, and another zero could have counted. Its energy hasn't been tested against measurement."], "caution": "Some of these results are doubtful; see the notes after them.", "values": {"unscreened_plasma_energy_of_free_electrons_eV": 3.31, "least_unscreened_plasma_energy_over_polarisations_eV": 0.39, "polarisation_of_plasmon_and_onset": "along a", "lowest_plasmon_eV": 17.19, "interband_onset_eV": null, "reflectance_percent": {"450 nm": 25, "550 nm": 27, "633 nm": 32, "650 nm": 33}, "permittivity_at_633_nm": {"ε1": 4.5, "ε2": 2.8}, "dip_in_reflectance": {"wavelength_nm": 430, "reflectance_percent": 24}, "interband_ε2": {"0.5 eV": 0.74, "0.75 eV": 5.7, "1 eV": 9.1, "1.25 eV": 4.8, "1.5 eV": 2.8, "2 eV": 2.6, "3 eV": 3.9, "5 eV": 6.2}, "colour_CIELAB": {"L*": 60, "a*": 3, "b*": 4, "C*": 5}, "sunlight_absorbed_by_an_opaque_piece_percent": 65, "daylight_through_a_10_nm_film_percent": 70, "width_of_hyperbolic_range_eV": 0.69, "absorption_of_a_small_sphere_in_water_um2_per_um3": {"400 to 700 nm": 13, "700 to 1350 nm": 4.9}, "mean_interband_ε2_from_800_to_2500_nm": 5.2}, "structure": {"cell": {"a": 4.599, "b": 7.827, "c": 4.834}, "sites": [["Ag", "2a", 0, 0.1326, 0], ["Ge", "2a", 0, 0.6204, 0.0307], ["S", "2a", 0, 0.392, 0.3576], ["S", "2a", 0, 0.8546, 0.2871]], "relaxed_in": "r²SCAN", "starting_structure": "a calculated one from the Alexandria database"}, "ground_state": {"method": "r²SCAN", "program": "dft", "energy_above_hull_meV_per_atom": 104, "magnetic_order": "none"}, "notes_on_the_results": {"notes": ["The free electrons' plasma energy is 3.31 eV (5.7 along a, 0.4 along b and 0.8 along c). The plasmon is given for light polarised along a, where the crystal conducts best. That polarisation's ε₁ first rises through zero at 2.27 eV, but with an ε₂ of 4.9 that is too damped to count as a plasmon. With such a loss a zero counts only if its width is under a fifth of its energy, and this one's width is 2.02 eV. The lowest zero that is sharp, or has little loss, is the plasmon at 17.19 eV.", "Up to 8 eV, the mean ε₂ of the transitions between bands has local peaks of 9.1 at 1.0 eV, 7.8 at 4.6 eV and 7.9 at 5.5 eV. For light polarised along a, the ε₂ of the transitions between bands is already over 1 at 0.3 eV, the lowest energy that is looked at, so no onset is given. A clear window, in which it stays under 1 just above the plasmon, is looked for only where the plasmon lies under 5 eV.", "At 633 nm, by axis, ε is −2.8 + 4.8i along a, 8.8 + 1.7i along b and 7.4 + 1.8i along c. Depending on the polarisation, it reflects 47% along a, 25% along b and 22% along c, a contrast of 25 points.", "Between 0.5 and 5 eV, a small sphere of it in water absorbs with its most prominent peak at 1.97 eV, where its cross-section for each volume is 16 μm² per μm³ and ε is −2.7 + 4.8i for the polarisation that absorbs most. By 5 eV that cross-section has risen further, to 35. The sphere's plasmon needs ε₁ near −3.5 and a small ε₂.", "From 1.06 eV to 1.75 eV the crystal is hyperbolic: ε₁ is negative for one polarisation and positive for another, and in both larger in size than ε₂. The loss matters least at 1.40 eV, where ε is −14 + 7.7i along a, 7.8 + 1.4i along b and 6.8 + 1.7i along c. Its lower end is set by the negative ε₁, and just beyond it ε is −22 + 23i along a. Its upper end is set by the negative ε₁, and just beyond it ε is −5.3 + 5.4i along a. The next widest such range is from 0.30 to 0.85 eV.", "r²SCAN puts the filled d bands of Ag too high, so any transitions from them begin too low, in a true metal by some tenths of an eV. Its free electrons move almost only along one direction. Such a metal often opens a gap by a Peierls distortion, which needs a larger cell or less symmetry than the relaxation allows."]}, "run_times": {"this_property": ["r²SCAN single point with independent-particle optics (8 atoms, 336 k-points, 168-point k-mesh for the optics, 96 bands, k·p interpolation between the k-points): 78 s on 4 vCPUs (AMD EPYC)."]}}